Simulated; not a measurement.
{"formula": "LaS", "space_group": "Fm-3m", "property": "relaxed structure and ground state", "method": {"name": "LAK", "program": "VASP 6.6.1", "in_general": "The crystal is relaxed with density functional theory in VASP, a plane-wave PAW code, using LAK, a meta-GGA functional, with spin. DFT starts from a learned potential's guess (PET-MAD or PET-OMat) where that lies near the starting structure, and from the starting structure too where the guess goes far. A few collinear magnetic orders are tried wherever a moment survives, and the relaxation keeps the starting symmetry unless such an order lowers it. All this is at 0 K, for perfectly ordered crystals, without zero-point energy, spin–orbit coupling, a Hubbard U or long-range dispersion forces. VASP gives the energies, forces and stresses, and our own optimiser moves the atoms and the cell, with the stress corrected for the finite cutoff."}, "values": {"volume_Å3_per_atom": 26.57, "density_g_per_cm3": 5.34, "formation_energy_eV_per_atom": -2.334, "band_gap_eV": 0.0, "magnetic_order": "none"}, "structure": {"cell": {"a": 5.968}, "sites": [["La", "4a", 0, 0, 0], ["S", "4b", 0.5, 0.5, 0.5]], "relaxed_in": "LAK", "starting_structure": "a measured one from the Crystallography Open Database", "before_relaxation": {"space_group": "Fm-3m", "cell": {"a": 5.854}, "sites": [["La", "4a", 0, 0, 0], ["S", "4b", 0.5, 0.5, 0.5]]}}, "measured": ["Measured at an unlisted temperature: a = 5.854 Å (High Temperature Science 2, 398, 1970; COD 1539531). The relaxed volume is 6.0% larger."], "notes_on_the_results": {"notes": ["Relaxed LaS: space group Fm-3m, 2 atoms in the primitive cell, 26.57 Å³ per atom, 5.34 g/cm³", "Neighbours: La has 6 S at 2.98 Å [LaS₆ octahedron]. S has 6 La at 2.98 Å.", "Formation energy: −2.334 eV per atom, from double hcp La (space group P6_3/mmc, antiferromagnetic in LAK, unlike the real metal) and orthorhombic S₈ (space group Fddd).", "Magnetism: no moments. No lower state came from starting with parallel spins. The first, coarse run had moments, which died in the relaxation.", "Band gap (LAK): none, so it is a metal. The density of states at the Fermi level, averaged over about 0.1 eV, is 0.65 per eV per atom."]}, "run_times": {"this_calculation": ["VASP, LAK single point, 3 runs (2 atoms, light settings): from 21 s (9×9×9 k-mesh) to 51 s (9×9×9 k-mesh, spin-polarised) on 4 vCPUs (AMD EPYC), summing to 95 s.", "The learned potential PET-OMat, finite-difference Hessian to precondition DFT's relaxation, 3 runs (2 atoms): 9 to 11 s each on 4 vCPUs (AMD EPYC), summing to 30 s.", "VASP, LAK relaxation, 3 runs (2 atoms, 3 steps): from 2.5 min to 3.5 min (both of those: 1,024 k-points, spin-polarised) on 4 vCPUs (AMD EPYC), summing to 8.8 min.", "VASP, LAK single point with band energies (2 atoms, 1,024 k-points, bands at 83 k-points): 71 s on 4 vCPUs (AMD EPYC).", "Together these used 48 vCPU-minutes."]}}